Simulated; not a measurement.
{"formula": "Be2GeSiP4", "space_group": "I-4", "property": "point defect", "of": {"defect": "Li on Be's site", "site": ["Be", "2c", 0, 0.5, 0.25]}, "method": {"name": "HSE06 supercell at one k-point, with the atoms held where r²SCAN left them after a search in PBEsol, and corrected for its size", "program": "VASP 6.6.1, with our DFT code for the band gap and the permittivities, and pydefect 0.10.1 for the correction", "known_error": "Only two deep acceptors' levels were checked, which were 0.06 and 0.13 eV deeper than measured."}, "notes": ["Charges from +1 to −1 were calculated, in a supercell of 48 atoms whose images lie 9.6 Å apart. There, at one mean-value k-point, away from Γ, VASP relaxed nine defect structures with PBEsol, and then, with r²SCAN, the best at each charge that the defect held. A relaxation stops, often at its first step in the second functional, once it is predicted to gain under 4 meV more in the first or 8 meV in the second, and that gain is counted. One that runs out of steps may have up to 50 meV left. The size correction (after Kumagai and Oba) uses a static permittivity of 10.2 to 10.6 by axis. Of two sites it is on the one that is lowest at a charge of −1, by 0.09 eV in PBEsol. Its other charges were started only there, and on another site its levels may differ.", "Only the nearest neighbours are listed, so longer bonds may be left out.", "A shallow level's depth isn't the hybrid's own, since the model takes its mass and permittivity from the study in r²SCAN."], "caution": "Some of these results are doubtful; see the notes after them.", "structure": {"cell": {"a": 5.152, "c": 10.293}, "sites": [["Be", "2a", 0, 0, 0], ["Be", "2c", 0, 0.5, 0.25], ["Ge", "2b", 0, 0, 0.5], ["Si", "2d", 0, 0.5, 0.75], ["P", "8g", 0.2306, 0.2437, 0.1274]], "relaxed_in": "r²SCAN", "starting_structure": "a calculated one from the Open Quantum Materials Database"}, "values": {"host_band_gap_eV": 1.58, "stable_charges": [0, -1], "transition_levels": [{"charges": "0/-1", "above_valence_band_eV": 0.06, "below_conduction_band_eV": 1.52, "kind": "shallow acceptor"}]}, "ground_state": {"method": "r²SCAN", "program": "our DFT code", "energy_above_hull_meV_per_atom": 0, "magnetic_order": "none"}, "notes_on_the_results": {"notes": ["VASP then ran HSE06 on two of the defect's structures and on the perfect cell, with the atoms held. Those are the states that were stable in r²SCAN or might become so, and the hybrid hasn't tested any other charge. The valence-band top is the perfect cell's highest level, moved by r²SCAN's step from its k-point to the true top, and the gap of 1.6 eV is HSE06's by our DFT code.", "As the Fermi level rises through the gap, the defect's charge goes from 0 to −1. (0/−1) is shallow: no deeper state of its hole was found, and a hydrogen-like model with a calculated band mass of 0.48 free-electron masses binds it by roughly 0.062 eV. No positive state was found to be stable in the gap.", "Counting from the valence-band top, the study from r²SCAN's energies, in the same gap, has (0/−1) shallow, about 0.062 eV from the valence-band top by a hydrogen-like model.", "At a charge of −1, it has 4 P at 2.32 Å, where Be had 4 P at 2.18 Å.", "In HSE06 some of the charge is in a band at a charge of 0, so that state is left out.", "These further numbers aren't settled. A state at a charge of 0 isn't counted, since some of the charge is in a band. If it is counted, then by HSE06's own states, at 0 and −1, (0/−1) lies 0.30 eV above the valence-band top. The energy of so spread a hole depends on the cell. At its one k-point, the perfect crystal's highest filled level lies 0.20 eV below the valence-band top, and the hole gains up to 0.16 eV by exchange with itself.", "The remaining notes are on the crystal's structure and ground state.", "At its size, the gap in r²SCAN is typically 20 to 40% too narrow, by our tests, and can be under half the real one."]}, "run_times": {"this_property": ["Our DFT code, r²SCAN single point (8 atoms, 75 k-points): 7 s on 4 vCPUs (AMD EPYC).", "Our DFT code, HSE06 single point with band energies (8 atoms, 128 k-points, bands at 2 k-points): 36 s on 16 vCPUs (AMD EPYC).", "Our DFT code, r²SCAN single point with band energies (8 atoms, 128 k-points, bands at 4 k-points): 7 s on 4 vCPUs (AMD EPYC).", "Our DFT code, r²SCAN DFPT Γ-point phonons, permittivity and Born charges with their ground state (8 atoms, 128 k-points, 432-point k-mesh for the density and further k-points of its own for the field's response): 24 s on 16 vCPUs (AMD EPYC).", "pydefect, finite-size charge corrections, 9 runs: 2 to 3 s each on 4 vCPUs, summing to 24 s.", "Its runs, timed or not, include those on the perfect crystal, and the semilocal search for the defect's structures."]}}